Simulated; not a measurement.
{"formula": "Rh5Ir6Zn", "space_group": "Immm", "property": "Bader charges", "method": {"name": "r²SCAN, with Bader's analysis of the density", "program": "our DFT code", "known_error": "In our tests on over 100 crystals, our DFT code's and VASP's mean charges of an element differed by 0.01 e in the median, and by about 0.3 e at most, in perchlorates, where our DFT code's match a calculation with all the electrons."}, "notes": ["Sites are numbered by element in the order of the structure's list, and are given only where an element's atoms differ by 0.05 e or more.", "A Bader charge is not an oxidation state: in a salt it's usually smaller, and in an alloy it also counts how the atoms share the space.", "Our own script averages the atoms' charges, and gives any maximum of the density on a bond between two like atoms of a non-metal or metalloid to those atoms.", "Electrons between the atoms, as in an electride, count as an atom's unless the density has a maximum there.", "The values leave out spin–orbit coupling."], "values": {"mean_charges_e": {"Rh": 0.09, "Ir": -0.19, "Zn": 0.64}, "charges_of_unlike_sites_e": {"Rh1": 0.15, "Rh2": 0.05, "Rh3": 0.11}, "mean_basin_volumes_Å3": {"Rh": 13.1, "Ir": 15.3, "Zn": 9.7}}, "structure": {"cell": {"a": 3.819, "b": 7.65, "c": 11.454}, "sites": [["Rh", "2a", 0, 0, 0], ["Rh", "4i", 0, 0, 0.3336], ["Rh", "4j", 0.5, 0, 0.168], ["Ir", "4h", 0, 0.2545, 0.5], ["Ir", "8l", 0, 0.2489, 0.1669], ["Zn", "2d", 0.5, 0, 0.5]], "relaxed_in": "r²SCAN", "starting_structure": "a calculated one from the Alexandria database"}, "ground_state": {"method": "r²SCAN", "program": "our DFT code", "energy_above_hull_meV_per_atom": 67, "magnetic_order": "none"}, "run_times": {"this_property": ["Our DFT code, r²SCAN single point with Bader charges (12 atoms, 540 k-points): 51 s on 4 vCPUs (Intel Xeon)."]}}